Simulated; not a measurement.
{"formula": "Y4CoAu3", "space_group": "P4/mmm", "property": "Bader charges", "method": {"name": "r²SCAN, with Bader's analysis of the density", "program": "our DFT code", "known_error": "In our tests on over 100 crystals, our DFT code's and VASP's mean charges of an element differed by 0.01 e in the median, and by about 0.3 e at most, in perchlorates, where our DFT code's match a calculation with all the electrons."}, "notes": ["Sites are numbered by element in the order of the structure's list, and are given only where an element's atoms differ by 0.05 e or more.", "A Bader charge is not an oxidation state: in a salt it's usually smaller, and in an alloy it also counts how the atoms share the space.", "Our own script averages the atoms' charges, and gives any maximum of the density on a bond between two like atoms of a non-metal or metalloid to those atoms.", "Electrons between the atoms, as in an electride, count as an atom's unless the density has a maximum there.", "The values leave out spin–orbit coupling.", "The remaining notes are on the crystal's structure and ground state.", "r²SCAN puts the magnetic metals Cr, Fe and Co too low in energy beside many of their compounds, so one that has been made can seem unstable, most of all where that element is among its competing phases.", "r²SCAN can give a metal moments that are too large, or that the real one lacks, and can choose the wrong order."], "structure": {"cell": {"a": 3.541, "c": 14.195}, "sites": [["Y", "2g", 0, 0, 0.1163], ["Y", "2g", 0, 0, 0.372], ["Co", "1c", 0.5, 0.5, 0], ["Au", "1d", 0.5, 0.5, 0.5], ["Au", "2h", 0.5, 0.5, 0.2434]], "relaxed_in": "r²SCAN", "starting_structure": "a calculated one from the Alexandria database"}, "values": {"mean_charges_e": {"Y": 1.66, "Co": -1.46, "Au": -1.72}, "charges_of_unlike_sites_e": {"Y1": 1.58, "Y2": 1.74}, "mean_basin_volumes_Å3": {"Y": 15.7, "Co": 24.8, "Au": 30.1}}, "ground_state": {"method": "r²SCAN", "program": "our DFT code", "energy_above_hull_meV_per_atom": 46, "magnetic_order": "ferromagnetic"}, "run_times": {"this_property": ["Our DFT code, r²SCAN single point with Bader charges (8 atoms, 784 k-points, spin-polarised): 40 s on 16 vCPUs (AMD EPYC)."]}}